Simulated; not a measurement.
{"formula": "YAgCdCl6", "space_group": "P-31c", "property": "Bader charges", "method": {"name": "r²SCAN+rVV10, with Bader's analysis of the density", "program": "our DFT code", "known_error": "In our tests on over 100 crystals, our DFT code's and VASP's mean charges of an element differed by 0.01 e in the median, and by about 0.3 e at most, in perchlorates, where our DFT code's match a calculation with all the electrons."}, "notes": ["A Bader charge is not an oxidation state: in a salt it's usually smaller, and in an alloy it also counts how the atoms share the space.", "Our own script averages the atoms' charges, and gives any maximum of the density on a bond between two like atoms of a non-metal or metalloid to those atoms.", "The remaining notes are on the crystal's structure and ground state.", "r²SCAN+rVV10 puts Cu's and Ag's filled d levels too high, so such a compound's gap is typically 1 to 2 eV too narrow, and can close."], "structure": {"cell": {"a": 6.66, "c": 11.917}, "sites": [["Ag", "2b", 0, 0, 0], ["Y", "2c", "1/3", "2/3", 0.25], ["Cd", "2d", "2/3", "1/3", 0.25], ["Cl", "12i", -0.0013, 0.345, 0.1256]], "relaxed_in": "r²SCAN+rVV10", "starting_structure": "a calculated one from the Alexandria database"}, "values": {"mean_charges_e": {"Ag": 0.67, "Y": 2.18, "Cd": 1.22, "Cl": -0.68}, "mean_basin_volumes_Å3": {"Ag": 19.7, "Y": 13.9, "Cd": 15.7, "Cl": 29.8}}, "ground_state": {"method": "r²SCAN+rVV10", "program": "our DFT code", "energy_above_hull_meV_per_atom": 22, "magnetic_order": "none"}, "run_times": {"this_property": ["Our DFT code, r²SCAN+rVV10 single point with Bader charges (18 atoms, 144 k-points): 14 s on 16 vCPUs (Intel Xeon)."]}}